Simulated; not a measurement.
{"compound": "Mo(C11H19N2)2(NtBu)Cl2", "formula": "C26H47Cl2MoN5", "g_per_mol": 596.5, "ligands_with_charges_guessed_from_their_bond_lengths": {"C11H19N2": "CC(C)(C)c1cc(C(C)(C)C)[n-]n1, bound by 2 N", "NtBu": "CC(C)(C)[N-2], bound by 1 N", "Cl": "[Cl-], bound by 1 Cl"}, "crystal": "The start is a measured structure (at 100 K, T. Arumuganathan et al., 2012, doi:10.1021/ic201308g; COD 4327736). Some of its sites were disordered, and only one of each was kept. As it's used here, it's in P2_1/c and is made of molecules, with 4 C26H47Cl2MoN5 in a primitive cell.", "method": "Plane-wave PAW DFT in VASP 6.6.1, at 520 eV, without spin–orbit coupling. rev-vdW-DF2 relaxed the crystal, with its cell and in its starting symmetry unless a mode at Γ proved clearly unstable, and the free molecule. r²SCAN-D4, r²SCAN+rVV10 and, in all but the dearest crystals, PBE0-D4 are single points on those structures. The compound is taken to stay this crystal and to evaporate whole: melting, other crystal forms, the loss of a ligand and decomposition weren't calculated, so a value doesn't show that it can be sublimed. Each molecule is in a cube that keeps it over 9 Å from its images, with a dipole correction. The crystal's k-mesh is 2×1×1 for its energies, in a primitive cell of 10.3×17.1×17.2 Å, and repeats over at least 10.5 Å for its relaxation. PBE0's exact exchange is cut off at 7 Å in both phases. No larger or smaller molecule was tried in the vapour. Its vibrations weren't calculated, so it has no vapour pressure, and the crystal's stability is untested.", "known_errors": ["In a check against measurements, rev-vdW-DF2 met our marks for enthalpies and temperatures, but missed our mark for changes between like compounds. They're mostly halides, carbonyls, cyclopentadienyls and β-diketonates, with no amide or alkoxide. Some vibrations, single points and gases' shapes were redone after its first scores.", "On 69 measured crystals the enthalpy's mean error was 13% in rev-vdW-DF2, 13% in r²SCAN-D4, 19% in r²SCAN+rVV10 and 11% in PBE0-D4, with biases of +8%, +3%, +17% and +3%. Part of that is the measurements', as two of one compound differ by 13% on average, in the 39 that have several. In rev-vdW-DF2 the change between 92 like pairs was off by 14 kJ/mol (81% of its mean size), with the right sign in 40 of the 53 changes of 10 kJ/mol or more.", "On 29, the kelvins at which a measured pressure is reached were off by 8%, 12%, 8% and 12%, in that order of methods, and the pressures by a mean 1.0, 1.6, 1.0 and 1.7 powers of ten. For the 16 metal-organics, hypothetical packings included, log10 of the calculated pressure over the measured one averaged +1.2, +1.9, +0.1 and +2.4, and 9 M(acac)3's entropies of sublimation were 12 to 20% too high, which r²SCAN+rVV10's high enthalpies offset.", "Hypothetical packings were off by 24% in 25 enthalpies and 15% in 6 temperatures, in rev-vdW-DF2. The worst temperature, ZrBr4's, was off by -44%.", "A second DFT program, our DFT code, repeated 44 early crystals' static energies on the same structures. It differed by a mean 1.5% in r²SCAN+rVV10, but was always lower in rev-vdW-DF2: by 4 to 7% for compounds with carbon, and by up to 18% for halides.", "In small crystals, 680 eV (six tested) or finer grids (five) moved the static energies by 0.6% at most. Another 3 Å on the least vacuum and the mesh's least repeat (eleven) moved them by up to 0.3%, or 2% in SbI3. A larger cell for the vibrations moved six crystals' entropies by up to 1.6%, and their lowest optical modes by up to 7%, but in 39 whose first cell had forces of over 0.04 eV/Å it moved the entropy by up to 6%, and in 17 of those a low mode by 10 to 58%. ", "For a random 30 early molecules of over 35 atoms, a longer search of the gas's shapes, from another seed, gained at most 0.6 kJ/mol (0.3% of the static energy). "], "spin": {"net_unpaired_electrons": "0", "about": "No other spin of the crystal's own molecule was calculated."}, "sublimation": [{"change": "Mo(C11H19N2)2(NtBu)Cl2, crystal → Mo(C11H19N2)2(NtBu)Cl2, gas", "static_energy_kJ_per_mol": {"rev-vdW-DF2": 168.1, "r²SCAN-D4": 147.9, "r²SCAN+rVV10": 173.2, "PBE0-D4": 144.2, "range": "29.0 kJ/mol, 18% of their mean size"}, "enthalpy_at_298_K_kJ_per_mol_guessed_as_2RT_less": {"rev-vdW-DF2": 163.1, "r²SCAN-D4": 143.0, "r²SCAN+rVV10": 168.2, "PBE0-D4": 139.2, "range": "29.0 kJ/mol, 19% of their mean size"}}], "parts_of_the_first_static_energy_kJ_per_mol": {"parting_the_rigid_molecules_in_rev-vdW-DF2": 179.3, "their_relaxing_in_the_gas_in_rev-vdW-DF2": -11.2, "the_D4_term_of_r²SCAN-D4": 101.6, "the_D4_term_of_PBE0-D4": 156.5}, "in_rev-vdW-DF2": {"mean_bonds_Å": {"measured": {"Mo–Cl": 2.421, "Mo–N": 2.015}, "relaxed_crystal": {"Mo–Cl": 2.423, "Mo–N": 2.026}, "gas": {"Mo–Cl": 2.397, "Mo–N": 2.033}}, "crystal": {"density_g_per_cm3": 1.313, "short_contacts_between_molecules_Å": {"H···H": 2.13, "C···H": 2.72, "Cl···H": 2.91}, "space_group": "P2_1/c", "hall_symbol": "-P 2ybc", "cell_Å_and_degrees": [10.289, 17.081, 17.241, 90.0, 94.994, 90.0], "fractional_sites": "Mo 0.0184 0.7815 0.6115; Cl 0.9119 0.8233 0.7296; Cl 0.0692 0.9126 0.5868; N 0.0854 0.7452 0.5304; N 0.8348 0.7981 0.5516; N 0.8371 0.7273 0.5851; N 0.1866 0.7719 0.6871; N 0.1269 0.7017 0.6873; C 0.6492 0.7392 0.5136; C 0.3321 0.6866 0.7362; C 0.7225 0.8084 0.5067; C 0.7250 0.6889 0.5641; C 0.3124 0.7656 0.7157; C 0.2136 0.6470 0.7160; C 0.1381 0.7789 0.4016; C 0.2702 0.6801 0.4850; C 0.0378 0.6479 0.4312; C 0.5573 0.8782 0.4180; C 0.7962 0.8886 0.3992; C 0.7061 0.9539 0.5138; C 0.5589 0.5830 0.5687; C 0.7970 0.5500 0.5735; C 0.7055 0.6184 0.6872; C 0.4418 0.8557 0.6397; C 0.3333 0.9057 0.7547; C 0.5263 0.8164 0.7754; C 0.2855 0.5224 0.7814; C 0.1826 0.5206 0.6446; C 0.0475 0.5515 0.7558; C 0.1329 0.7127 0.4619; C 0.6950 0.8820 0.4598; C 0.6966 0.6100 0.5978; C 0.4032 0.8351 0.7217; C 0.1819 0.5613 0.7245; H 0.5526 0.7271 0.4857; H 0.4210 0.6607 0.7636; H 0.0396 0.8007 0.3838; H 0.1801 0.7556 0.3498; H 0.1990 0.8278 0.4256; H 0.3343 0.7269 0.5100; H 0.3118 0.6563 0.4331; H 0.2664 0.6330 0.5283; H 0.0368 0.5996 0.4734; H 0.0676 0.6254 0.3756; H 0.9384 0.6716 0.4201; H 0.5467 0.8275 0.3785; H 0.5384 0.9317 0.3832; H 0.4820 0.8742 0.4597; H 0.8952 0.8949 0.4285; H 0.7761 0.9408 0.3624; H 0.7938 0.8365 0.3613; H 0.6327 0.9513 0.5566; H 0.8035 0.9575 0.5455; H 0.6898 0.0078 0.4790; H 0.5397 0.5249 0.5932; H 0.5470 0.5781 0.5047; H 0.4848 0.6238 0.5873; H 0.7888 0.5426 0.5097; H 0.7810 0.4928 0.6005; H 0.8972 0.5689 0.5919; H 0.7970 0.6468 0.7097; H 0.6994 0.5608 0.7151; H 0.6246 0.6550 0.7044; H 0.4964 0.8074 0.6154; H 0.5053 0.9078 0.6429; H 0.3546 0.8686 0.6000; H 0.2453 0.9220 0.7173; H 0.4006 0.9560 0.7592; H 0.3038 0.8929 0.8134; H 0.5013 0.8008 0.8344; H 0.5910 0.8679 0.7802; H 0.5831 0.7682 0.7528; H 0.3830 0.5246 0.7594; H 0.2592 0.4606 0.7896; H 0.2912 0.5514 0.8387; H 0.1101 0.5469 0.6014; H 0.1591 0.4580 0.6505; H 0.2796 0.5254 0.6222; H 0.0473 0.5767 0.8146; H 0.0231 0.4889 0.7594; H 0.9714 0.5812 0.7180"}, "gas": {"Mo(C11H19N2)2(NtBu)Cl2": {"search": "The learned potential OrbMol-v2 relaxed 40 shaken starts, with any groups turned, and no other isomer tried. DFT relaxed the shape that it has in the crystal's start, and the potential's lowest. They ended within 0.3 kJ/mol.", "ligand_atoms_at_bonding_distance": "Mo has 2 Cl and 5 N", "dipole_D": 6.21, "structure_Å": "Mo 0.051 0.129 -0.465; Cl -1.259 2.127 0.064; Cl 0.071 0.737 -2.733; N 0.989 -1.312 -0.684; N -1.788 -0.804 -0.753; N -1.489 -0.941 0.548; N 1.709 1.361 -0.136; N 1.320 0.886 1.062; C -3.159 -2.320 0.071; C 2.550 2.700 1.404; C -2.792 -1.632 -1.100; C -2.295 -1.880 1.094; C 2.441 2.481 0.019; C 1.792 1.697 2.037; C 2.714 -2.585 0.402; C 0.783 -3.708 -0.811; C 2.538 -2.429 -2.126; C -4.568 -2.600 -2.550; C -2.237 -2.285 -3.434; C -3.693 -0.280 -2.978; C -2.993 -3.579 2.779; C -0.796 -2.397 3.013; C -2.958 -1.140 3.366; C 3.557 2.321 -2.201; C 1.782 4.060 -1.774; C 4.035 4.262 -0.677; C 2.151 2.574 4.343; C 2.147 0.105 3.912; C 0.002 1.435 3.728; C 1.755 -2.512 -0.801; C -3.325 -1.701 -2.509; C -2.256 -2.250 2.555; C 2.958 3.277 -1.153; C 1.525 1.455 3.500; H -3.952 -3.055 0.167; H 3.103 3.495 1.893; H 2.148 -2.634 1.344; H 3.365 -1.699 0.431; H 3.342 -3.486 0.319; H 0.184 -3.727 0.111; H 1.352 -4.647 -0.886; H 0.098 -3.638 -1.669; H 1.848 -2.319 -2.975; H 3.128 -3.348 -2.262; H 3.219 -1.565 -2.118; H -4.332 -3.630 -2.239; H -4.963 -2.640 -3.576; H -5.364 -2.212 -1.894; H -1.966 -3.307 -3.121; H -1.333 -1.658 -3.422; H -2.611 -2.333 -4.470; H -4.467 0.158 -2.328; H -2.815 0.382 -2.956; H -4.082 -0.314 -4.008; H -2.543 -4.392 2.187; H -4.057 -3.502 2.508; H -2.939 -3.859 3.843; H -0.305 -3.237 2.494; H -0.751 -2.590 4.097; H -0.223 -1.484 2.803; H -2.483 -0.163 3.196; H -2.915 -1.369 4.444; H -4.015 -1.056 3.070; H 4.395 1.746 -1.775; H 3.935 2.897 -3.061; H 2.797 1.614 -2.566; H 0.990 3.379 -2.117; H 2.139 4.648 -2.635; H 1.340 4.750 -1.038; H 4.422 4.831 -1.537; H 4.881 3.736 -0.206; H 3.628 4.984 0.047; H 3.245 2.610 4.217; H 1.939 2.398 5.408; H 1.737 3.557 4.071; H 1.746 -0.718 3.303; H 1.929 -0.108 4.971; H 3.240 0.124 3.780; H -0.481 0.685 3.087; H -0.442 2.410 3.478; H -0.225 1.199 4.780"}}}, "run_times": ["r²SCAN single point on a molecule, to choose its spin, in VASP (81 atoms): 104 s on 32 vCPUs (AMD EPYC).", "rev-vdW-DF2 relaxation of a crystal and its cell in VASP (324 atoms): 5,085 s on 32 vCPUs (AMD EPYC).", "single points on a crystal, up to r²SCAN+rVV10, in VASP (324 atoms): 1,558 s on 32 vCPUs (AMD EPYC).", "single points on a crystal, up to PBE0, in VASP (324 atoms): 7,055 s on 32 vCPUs (AMD EPYC).", "rev-vdW-DF2 single point on a molecule in its crystal's shape, in VASP (81 atoms): 266 s on 32 vCPUs (Intel Xeon).", "a search of a molecule's shapes, with the learned potential OrbMol-v2 (81 atoms): 530 s on 8 vCPUs (AMD EPYC).", "rev-vdW-DF2 relaxation of a molecule in VASP, 2 runs (81 atoms): 3,273 to 4,385 s each on 32 vCPUs (AMD EPYC, Intel Xeon).", "single points on a molecule, up to r²SCAN+rVV10, in VASP (81 atoms): 688 s on 32 vCPUs (Intel Xeon).", "single points on a molecule, up to PBE0, in VASP (81 atoms): 675 s on 32 vCPUs (Intel Xeon)."]}